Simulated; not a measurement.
{"formula": "Cs2NiPd3F12", "space_group": "C2/m", "property": "effective masses", "method": {"name": "r²SCAN+U without spin–orbit coupling or phonons, as the bare bands' conductivity masses, averaged over each edge's carriers at 300 K", "program": "The DFT code and BoltzTraP2 26.3.1"}, "notes": ["A carrier's mass is the harmonic mean over directions.", "The distance to the next band is the least at one k-point, among the states within 0.1 eV of the edge.", "The moments are held in their order, which a real crystal may have lost at 300 K. Another order, even of nearly the same energy, can halve or double a heavy mass.", "Values are capped at 50 mₑ. A heavier mass is only rough, and the interpolation's noise can make it far too light.", "These masses can depend strongly on the U, and with the same U two codes differed by a quarter in one of our tests. Real carriers in such a crystal may hop as small polarons, which are left out.", "The remaining notes are on the crystal's structure and ground state.", "r²SCAN+U can choose the wrong magnetic order, or give one to a crystal that really has none."], "caution": "Some of these results are doubtful; see the notes after them.", "structure": {"cell": {"a": 12.679, "b": 7.924, "c": 7.316, "beta": 124.9}, "sites": [["Cs", "4i", 0.3727, 0, 0.6403], ["Ni", "2a", 0, 0, 0], ["Pd", "2c", 0, 0, 0.5], ["Pd", "4e", 0.25, 0.25, 0], ["F", "4i", 0.0841, 0, 0.3212], ["F", "4i", 0.3251, 0, 0.055], ["F", "8j", 0.1188, 0.1909, 0.0526], ["F", "8j", 0.1316, 0.2081, 0.6769]], "relaxed_in": "r²SCAN+U (U = 2.4 eV on Ni)", "starting_structure": "a calculated one from the Alexandria database"}, "values": {"electron_mass_mₑ": 9.9, "electron_masses_by_direction_mₑ": {"at 4° from a": 4.4, "at 4° from the normal to the ab plane": 19, "along b": 47}, "electron_density_of_states_mass_mₑ": 12, "effective_density_of_conduction_states_at_300_K_per_cm3": 9.8e+20, "distance_to_the_next_conduction_band_of_its_spin_eV": 0.02, "hole_mass_mₑ": 2.8, "hole_masses_by_direction_mₑ": {"along b": 0.97, "at 5° from [10−1]": 23, "at 24° from the normal to the ab plane": "over 50"}, "hole_density_of_states_mass_mₑ": 6.3, "effective_density_of_valence_states_at_300_K_per_cm3": 4e+20, "distance_to_the_next_valence_band_of_its_spin_eV": 0.02}, "ground_state": {"method": "r²SCAN+U", "program": "dft", "energy_above_hull_meV_per_atom": 22, "magnetic_order": "antiferromagnetic", "kind_of_order_is_decided_in_this_method": false}, "notes_on_the_results": {"notes": ["Holes: 0.97 mₑ along b, 22.6 at 5° from [10−1] and 66 at 24° from the normal to the ab plane, with a harmonic mean of 2.76. Their density-of-states mass, with all bands and valleys, is 6.30 mₑ. At the edge's own wavevector, the next band of its spin lies 0.07 eV lower. Among the states within 0.1 eV of the edge, that vertical distance falls to about 0.02 eV.", "HSE06 puts a band edge in another valley, so the masses may differ from these.", "The gap of these bands, 0.78 eV, is well under HSE06's, 2.38, but HSE06 can overstate the gaps of such compounds, so either may be the nearer.", "The magnetic cell is twice as large as the crystal's primitive cell. That folds the bands, so the next band can be the same one, brought from another wavevector.", "The remaining notes are on the crystal's structure and ground state.", "The crystal's relaxation began in space group R-3m with 18 atoms in the primitive cell, and didn't keep that symmetry.", "The magnetic order is undecided, since the lowest states are too close to rank with confidence.", "Against the structure on which the magnetic orders were first compared, the lowest one's relaxation strains the crystal by up to 4.4% and shifts atoms by up to 0.16 Å.", "The crystal has moments on Pd, which has no U, and in our tests on such compounds the gap in r²SCAN+U was typically a third of HSE06's."], "on_the_method": {"known_error": "We have no test on magnets or on bands as narrow as its electrons', whose masses depend strongly on the functional and the U, and whose real carriers often hop as small polarons."}}, "run_times": {"this_property": ["r²SCAN+U single point with band energies, 6 runs (36 atoms, 72 k-points, spin-polarised): from 64 s (bands at 2 k-points) to 11 min (bands at 320 k-points) on 16 vCPUs (Intel Xeon), summing to 39 min.", "BoltzTraP2, band interpolation and Boltzmann transport (36 atoms, 12 bands, 481 irreducible k-points): 6 s on 4 vCPUs (AMD EPYC).", "Together these used 10 vCPU-hours."]}}